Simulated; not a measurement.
{"formula": "Ce5Zr2O12", "space_group": "C2/m", "property": "Bader charges", "method": {"name": "r²SCAN+U (U = 1 eV on Ce), with Bader's analysis of the density", "program": "our DFT code", "known_error": "In our tests on over 100 crystals, our DFT code's and VASP's mean charges of an element differed by 0.01 e in the median, and by about 0.3 e at most, in perchlorates, where our DFT code's match a calculation with all the electrons."}, "notes": ["A Bader charge is not an oxidation state: in a salt it's usually smaller, and in an alloy it also counts how the atoms share the space.", "Our own script averages the atoms' charges, and gives any maximum of the density on a bond between two like atoms of a non-metal or metalloid to those atoms.", "Electrons between the atoms, as in an electride, count as an atom's unless the density has a maximum there.", "The remaining notes are on the crystal's structure and ground state.", "r²SCAN+U can choose the wrong magnetic order, or give one to a crystal that really has none."], "caution": "The crystal's structure or ground state is in some doubt; see the notes after the results.", "structure": {"cell": {"a": 12.896, "b": 6.223, "c": 7.566, "beta": 106.95}, "sites": [["Ce", "2a", 0, 0, 0], ["Ce", "4i", 0.3036, 0, 0.1402], ["Ce", "4i", 0.3039, 0, 0.6641], ["Zr", "4h", 0, 0.2437, 0.5], ["O", "4i", 0.002, 0, 0.316], ["O", "4i", 0.4981, 0, 0.6865], ["O", "8j", 0.1557, 0.2487, 0.0726], ["O", "8j", 0.1675, 0.2718, 0.5882]], "relaxed_in": "r²SCAN+U (U = 1 eV on Ce)", "starting_structure": "a calculated one from the Alexandria database"}, "values": {"mean_charges_e": {"Ce": 2.22, "Zr": 2.6, "O": -1.36}, "mean_basin_volumes_Å3": {"Ce": 17.8, "Zr": 9.8, "O": 15.1}}, "ground_state": {"method": "r²SCAN+U", "program": "our DFT code", "energy_above_hull_meV_per_atom": 37, "magnetic_order": "ferromagnetic", "kind_of_order_is_decided_in_this_method": false}, "notes_on_the_results": {"notes": ["The remaining notes are on the crystal's structure and ground state.", "The magnetic order is undecided, since the lowest states are too close to rank with confidence.", "The crystal comes out as a metal with its U, which suits insulators: a U favours moments, and an order of charges or orbitals that would open a gap can be missed."]}, "run_times": {"this_property": ["Our DFT code, r²SCAN+U single point with Bader charges (19 atoms, 336 k-points, spin-polarised): 15 min on 16 vCPUs (Intel Xeon)."]}}